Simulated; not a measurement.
{"formula": "K2AgAlAs2", "space_group": "Ibam", "property": "spin–orbit splittings at the band edges", "method": {"name": "r²SCAN with spin–orbit coupling", "program": "dft", "known_error": "In our tests on 11 semiconductors with no atom heavier than tellurium, r²SCAN's split-off energies were typically 5% under the measured ones (in Carrier and Wei, arXiv:cond-mat/0403409), while its gaps are usually too narrow, and its spin splittings have had only one test against measurement (Sakano et al., arXiv:1205.3005)."}, "notes": ["The bands, and so the gap, were made self-consistent with spin–orbit coupling, with no atom moved.", "The crystal has an inversion, which with time reversal keeps every level twofold, so no band's spins are split.", "Coordinates of k are in the reciprocal axes of the conventional cell.", "The remaining notes are on the crystal's structure and ground state.", "The gap in r²SCAN+rVV10 is typically 20 to 30% too narrow, by our tests."], "structure": {"cell": {"a": 6.224, "b": 15.352, "c": 6.2}, "sites": [["K", "8j", 0.218, 0.1743, 0], ["Ag", "4a", 0, 0, 0.25], ["Al", "4b", 0.5, 0, 0.25], ["As", "8j", 0.2115, 0.4027, 0]], "relaxed_in": "r²SCAN+rVV10", "starting_structure": "a calculated one, made by putting other elements into a structure from the Materials Project or the Crystallography Open Database and relaxing it with the learned potential PET-OMat"}, "values": {"r²SCAN_gap_without_the_coupling_eV": 1.23, "r²SCAN_gap_with_the_coupling_eV": 1.22, "valence_top_at": "zone-boundary point k = (0, 1, 0)", "conduction_bottom_at": "Γ", "valence_spin_splitting_meV": 0, "valence_spin_splitting_coefficient_α_eV_Å": 0, "conduction_spin_splitting_meV": 0, "conduction_spin_splitting_coefficient_α_eV_Å": 0}, "ground_state": {"method": "r²SCAN+rVV10", "program": "dft", "energy_above_hull_meV_per_atom": 6, "magnetic_order": "none"}, "notes_on_the_results": {"notes": ["Without the coupling, neither edge is a threefold level that lies clear of the other bands, so no split-off energy is given."]}, "run_times": {"this_property": ["r²SCAN single point, 2 runs (12 atoms): 9 s (32 k-points) and 18 s (147 k-points) on 4 vCPUs (Intel Xeon).", "r²SCAN single point with band energies (12 atoms, 32 k-points, bands at 61 k-points): 14 s on 16 vCPUs (Intel Xeon).", "r²SCAN single point with band energies (12 atoms, 32 k-points, bands at 8 k-points): 11 s on 4 vCPUs (Intel Xeon).", "r²SCAN+SOC single point with band energies (12 atoms, 32 k-points, with a search for the band edges over many further k-points): 18 s on 16 vCPUs (Intel Xeon).", "Together these used 11 vCPU-minutes."]}}